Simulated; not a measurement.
{"formula": "BaIn2Sn3", "space_group": "P6/mmm", "property": "Bader charges", "method": {"name": "r²SCAN, with Bader's analysis of the density", "program": "our DFT code", "known_error": "In our tests on over 100 crystals, our DFT code's and VASP's mean charges of an element differed by 0.01 e in the median, and by about 0.3 e at most, in perchlorates, where our DFT code's match a calculation with all the electrons."}, "notes": ["A Bader charge is not an oxidation state: in a salt it's usually smaller, and in an alloy it also counts how the atoms share the space.", "Our own script averages the atoms' charges, and gives any maximum of the density on a bond between two like atoms of a non-metal or metalloid to those atoms.", "Electrons between the atoms, as in an electride, count as an atom's unless the density has a maximum there.", "The values leave out spin–orbit coupling.", "The remaining notes are on the crystal's structure and ground state.", "r²SCAN puts grey tin, the reference for Sn, about 0.1 eV per atom too far below white tin, the metal (against the real difference in Mehl et al., arXiv:2010.07168). So a metal's formation energy can be about 0.1 eV too high for each Sn atom, as our fit to measured intermetallics also finds, with a wide scatter. That changes its energy above the hull only where elemental Sn is a competing phase."], "structure": {"cell": {"a": 6.493, "c": 5.164}, "sites": [["Ba", "1a", 0, 0, 0], ["In", "2c", "1/3", "2/3", 0], ["Sn", "3g", 0.5, 0, 0.5]], "relaxed_in": "r²SCAN", "starting_structure": "a calculated one from the Alexandria database"}, "values": {"mean_charges_e": {"Ba": 1.31, "In": -0.14, "Sn": -0.34}, "mean_basin_volumes_Å3": {"Ba": 31.8, "In": 28.5, "Sn": 33.3}}, "ground_state": {"method": "r²SCAN", "program": "our DFT code", "energy_above_hull_meV_per_atom": 173, "magnetic_order": "none"}, "run_times": {"this_property": ["Our DFT code, r²SCAN single point with Bader charges (6 atoms, 640 k-points): 21 s on 4 vCPUs (Intel Xeon)."]}}